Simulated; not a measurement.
{"formula": "NdIrSi3", "space_group": "I4mm", "property": "Mössbauer parameters", "of": {"nucleus": "193Ir"}, "method": {"name": "r²SCAN", "program": "our DFT code", "known_error": "These runs use's own PAW data, which differ from the ground state's."}, "notes": ["Spin–orbit coupling is left out, which can move the gradients at and beside Ir. In our tests it moved some heavy elements' by next to nothing, and Bi's in Bi₂Se₃ by over half.", "The remaining notes are on the crystal's structure and ground state.", "Nd is calculated as trivalent, with its 4f electrons held in the core, so their moment and levels are left out. Its PAW file is pslibrary's, regenerated with an added f projector that was set by agreement with VASP.", "The ground state's values with spin–orbit coupling are our DFT code's without it, plus the changes that VASP finds in r²SCAN, since our DFT code can't add it with our PAW files that hold 4f electrons in the core."], "values": {"sites": {"Ir": {"isomer_shift_mm_per_s": 0.69, "quadrupole_splitting_mm_per_s": -1.56, "Vzz_1e21_V_per_m2": -10.1, "asymmetry": 0, "Vzz_axis": "along c (towards a neighbouring Si)"}}}, "structure": {"cell": {"a": 4.246, "c": 9.818}, "sites": [["Nd", "2a", 0, 0, 0], ["Ir", "2a", 0, 0, 0.3445], ["Si", "2a", 0, 0, 0.5848], ["Si", "4b", 0, 0.5, 0.2357]], "relaxed_in": "r²SCAN", "starting_structure": "a calculated one from the Materials Project"}, "ground_state": {"method": "r²SCAN", "program": "our DFT code", "energy_above_hull_meV_per_atom": 0, "magnetic_order_without_4f_moments": "none"}, "notes_on_the_results": {"notes": ["The parameters are for atoms at rest. Velocities are for the γ ray of 73 keV. The splitting has the sign of eQVzz, for the ground level's tabulated quadrupole moment Q of +751 mb (Stone, IAEA, INDC(NDS)-0833, 2021).", "By Löwdin's projections in our DFT code, Ir's d orbitals hold 8.13 electrons, and dxy + dx²−y² − (dxz + dyz)/2 − dz² is −0.04, with z along the axis of Vzz. These counts move charge from anions to cations, so they compare only between sites with like neighbours, and to about 0.03 electron. A positive imbalance makes Vzz more positive, but uneven p orbitals, which aren't counted, often outweigh it.", "The isomer shift is against Ir metal, from the density at the nucleus by a straight line that is fitted to the measured shifts of 7 sites. So few sites make the known error itself unsure, and five of them are complex ions, which we calculated in salts of our own choice. Any hyperfine field from the 4f moments of Nd is left out."]}, "run_times": {"this_property": ["Our DFT code, r²SCAN single point with electric field gradients (5 atoms, 4,500 k-points): 38 s on 4 vCPUs (Intel Xeon).", "Our DFT code, r²SCAN single point with electric field gradients on a coarser k-mesh as a check (5 atoms, 2,025 k-points): 16 s on 4 vCPUs (Intel Xeon).", "Our DFT code, r²SCAN single point (5 atoms, 972 k-points): 11 s on 4 vCPUs (AMD EPYC).", "Together these used 4.3 vCPU-minutes."]}}